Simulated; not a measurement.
{"formula": "BaNd2PdO5", "space_group": "P4/mbm", "property": "infrared spectrum", "method": {"name": "r²SCAN, from the harmonic vibrations at Γ and the Born charges", "program": "our DFT code", "known_error": "In our tests of r²SCAN on 200 measured infrared and Raman lines of 41 crystals, half of the frequencies were within 1.6% and nine in ten within 7%, soft ones worst, but no intensity was compared with a measurement; none of those tests used our PAW files with 4f in the core."}, "notes": ["By symmetry, the optical modes are 3A1g + 2B1g + 3B2g + 4Eg, seen in Raman spectra alone; 5A2u + 10Eu, seen in infrared spectra alone; and 3A1u + 2A2g + 4B1u + B2u, seen in neither.", "Only a few kinds of bond are examined in naming a mode's motion, so it may also stretch others.", "The lines are at their harmonic, transverse frequencies. Stability away from Γ wasn't calculated. Intensities are areas, averaged over directions and for a mole of the formula as it's written. A relative one has the largest as 100, and is null where symmetry forbids the line. Brackets give the direction of the field that is absorbed. Only the main shares of the kinetic energy are given.", "The remaining notes are on the crystal's structure and ground state.", "Nd is calculated as trivalent, with its 4f electrons held in the core, so their moment and levels are left out. Its PAW file is pslibrary's, regenerated with an added f projector that was set by agreement with VASP.", "The gap in r²SCAN is usually too narrow, but the 4f levels that are left out, above all Pr's and Tb's, can really lie inside a wide gap, and make the real one narrower still."], "caution": "Some of these results are doubtful; see the notes after them.", "structure": {"cell": {"a": 6.763, "c": 5.92}, "sites": [["Ba", "2a", 0, 0, 0], ["Nd", "4h", 0.1725, 0.6725, 0.5], ["Pd", "2d", 0, 0.5, 0], ["O", "2b", 0, 0, 0.5], ["O", "8k", 0.3594, 0.8594, 0.25]], "relaxed_in": "r²SCAN", "starting_structure": "a measured one from the Crystallography Open Database"}, "values": {"infrared_active_lines": 15, "strongest_line_cm-1": 582, "its_intensity_km_per_mol": 1479, "total_intensity_km_per_mol": 7193, "highest_polar_longitudinal_frequency_cm-1": 685, "lines": [{"frequency_cm-1": 81, "symmetry": "A1u", "relative_intensity": null, "raman_active": false, "kinetic_energy": "Ba 99%"}, {"frequency_cm-1": 84, "symmetry": "A2u (∥ c)", "relative_intensity": 16, "raman_active": false, "kinetic_energy": "Ba 72%"}, {"frequency_cm-1": 84, "symmetry": "Eu (⊥ c)", "relative_intensity": 0, "raman_active": false, "kinetic_energy": "Ba 93%"}, {"frequency_cm-1": 86, "symmetry": "B1g", "relative_intensity": null, "raman_active": true, "kinetic_energy": "Nd 100%"}, {"frequency_cm-1": 89, "symmetry": "Eu (⊥ c)", "relative_intensity": 6, "raman_active": false, "kinetic_energy": "Ba 76%, Nd 20%"}, {"frequency_cm-1": 115, "symmetry": "B1u", "relative_intensity": null, "raman_active": false, "kinetic_energy": "Nd 99%"}, {"frequency_cm-1": 120, "symmetry": "Eg", "relative_intensity": null, "raman_active": true, "kinetic_energy": "Nd 90%"}, {"frequency_cm-1": 126, "symmetry": "Eu (⊥ c)", "relative_intensity": 33, "raman_active": false, "kinetic_energy": "Pd 68%, Nd 17%", "motion": "shifts PdO₄ groups"}, {"frequency_cm-1": 127, "symmetry": "A1u", "relative_intensity": null, "raman_active": false, "kinetic_energy": "O 100%"}, {"frequency_cm-1": 156, "symmetry": "Eu (⊥ c)", "relative_intensity": 15, "raman_active": false, "kinetic_energy": "Nd 64%, Pd 28%"}, {"frequency_cm-1": 161, "symmetry": "A1g", "relative_intensity": null, "raman_active": true, "kinetic_energy": "Nd 100%"}, {"frequency_cm-1": 169, "symmetry": "B1u", "relative_intensity": null, "raman_active": false, "kinetic_energy": "Pd 73%, O 27%", "motion": "shifts PdO₄ groups"}, {"frequency_cm-1": 169, "symmetry": "A2g", "relative_intensity": null, "raman_active": false, "kinetic_energy": "Nd 81%, O 19%"}, {"frequency_cm-1": 174, "symmetry": "Eg", "relative_intensity": null, "raman_active": true, "kinetic_energy": "O 91%", "motion": "turns PdO₄ groups"}, {"frequency_cm-1": 189, "symmetry": "Eu (⊥ c)", "relative_intensity": 20, "raman_active": false, "kinetic_energy": "Nd 45%, Pd 35%, O 17%"}, {"frequency_cm-1": 200, "symmetry": "A2u (∥ c)", "relative_intensity": 8, "raman_active": false, "kinetic_energy": "O 38%, Pd 35%, Nd 26%"}, {"frequency_cm-1": 219, "symmetry": "B1g", "relative_intensity": null, "raman_active": true, "kinetic_energy": "O 100%", "motion": "turns PdO₄ groups"}, {"frequency_cm-1": 233, "symmetry": "Eu (⊥ c)", "relative_intensity": 96, "raman_active": false, "kinetic_energy": "O 77%, Pd 18%", "motion": "bends PdO₄ groups"}, {"frequency_cm-1": 233, "symmetry": "B2u", "relative_intensity": null, "raman_active": false, "kinetic_energy": "O 100%", "motion": "bends PdO₄ groups"}, {"frequency_cm-1": 236, "symmetry": "Eg", "relative_intensity": null, "raman_active": true, "kinetic_energy": "O 100%", "motion": "turns PdO₄ groups"}, {"frequency_cm-1": 236, "symmetry": "B2g", "relative_intensity": null, "raman_active": true, "kinetic_energy": "Nd 98%"}, {"frequency_cm-1": 260, "symmetry": "A2u (∥ c)", "relative_intensity": 38, "raman_active": false, "kinetic_energy": "O 71%, Nd 22%"}, {"frequency_cm-1": 284, "symmetry": "A2g", "relative_intensity": null, "raman_active": false, "kinetic_energy": "O 81%, Nd 19%", "motion": "turns PdO₄ groups"}, {"frequency_cm-1": 326, "symmetry": "Eu (⊥ c)", "relative_intensity": 15, "raman_active": false, "kinetic_energy": "O 97%", "motion": "stretches Nd–O"}, {"frequency_cm-1": 334, "symmetry": "Eu (⊥ c)", "relative_intensity": 39, "raman_active": false, "kinetic_energy": "O 84%, Pd 15%", "motion": "bends PdO₄ groups"}, {"frequency_cm-1": 341, "symmetry": "A1u", "relative_intensity": null, "raman_active": false, "kinetic_energy": "O 99%"}, {"frequency_cm-1": 346, "symmetry": "B1u", "relative_intensity": null, "raman_active": false, "kinetic_energy": "O 87%", "motion": "bends PdO₄ groups"}, {"frequency_cm-1": 352, "symmetry": "A2u (∥ c)", "relative_intensity": 31, "raman_active": false, "kinetic_energy": "O 78%, Pd 22%", "motion": "bends PdO₄ groups"}, {"frequency_cm-1": 371, "symmetry": "A1g", "relative_intensity": null, "raman_active": true, "kinetic_energy": "O 100%", "motion": "bends PdO₄ groups"}, {"frequency_cm-1": 380, "symmetry": "B2g", "relative_intensity": null, "raman_active": true, "kinetic_energy": "O 100%", "motion": "bends PdO₄ groups"}, {"frequency_cm-1": 421, "symmetry": "Eu (⊥ c)", "relative_intensity": 2, "raman_active": false, "kinetic_energy": "O 97%", "motion": "stretches Nd–O"}, {"frequency_cm-1": 574, "symmetry": "B1u", "relative_intensity": null, "raman_active": false, "kinetic_energy": "O 86%", "motion": "stretches Pd–O antisymmetrically"}, {"frequency_cm-1": 582, "symmetry": "A2u (∥ c)", "relative_intensity": 100, "raman_active": false, "kinetic_energy": "O 89%", "motion": "stretches Pd–O antisymmetrically"}, {"frequency_cm-1": 603, "symmetry": "Eg", "relative_intensity": null, "raman_active": true, "kinetic_energy": "O 100%", "motion": "stretches Pd–O antisymmetrically"}, {"frequency_cm-1": 640, "symmetry": "Eu (⊥ c)", "relative_intensity": 68, "raman_active": false, "kinetic_energy": "O 90%", "motion": "stretches Pd–O antisymmetrically"}, {"frequency_cm-1": 676, "symmetry": "A1g", "relative_intensity": null, "raman_active": true, "kinetic_energy": "O 100%", "motion": "stretches Pd–O symmetrically"}, {"frequency_cm-1": 689, "symmetry": "B2g", "relative_intensity": null, "raman_active": true, "kinetic_energy": "O 99%", "motion": "stretches Pd–O symmetrically"}]}, "ground_state": {"method": "r²SCAN", "program": "our DFT code", "energy_above_hull_meV_per_atom": 0, "magnetic_order_without_4f_moments": "none"}, "notes_on_the_results": {"notes": ["The second strongest line, at 233 cm⁻¹, is 96% as strong as the strongest, so a small error could make them change places.", "The Born charges, as means over directions and each element's atoms, are 2.84 for Ba, 4.27 for Nd, 1.10 for Pd and −2.50 for O. A line's dipole needn't follow from the mean Born charges, since their principal values run from −0.69 to 2.54 for Pd and from −3.52 to −1.88 for O."]}, "run_times": {"this_property": ["Our DFT code, r²SCAN DFPT Γ-point phonons, permittivity and Born charges with their ground state (18 atoms, 48 k-points, 96-point k-mesh for the field's response in a reduced basis): 5.0 min on 16 vCPUs (AMD EPYC)."]}}